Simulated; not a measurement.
{"formula": "La3NbO7", "space_group": "Cmcm", "property": "Raman spectrum", "method": {"name": "harmonic modes at Γ, from force constants, Born charges and Raman tensors by perturbation theory in r²SCAN, with Placzek's formula for a powder's areas at 532 nm and 300 K, off resonance", "program": "The DFT code, with our own scripts for the modes, their symmetries and their areas", "known_error": "In our tests on 40 insulators, half of 110 measured Raman lines were met within 1.4%, and nine in ten within 7%; none of those crystals had an imaginary mode at Γ."}, "notes": ["Strongest means of largest area. Widths aren't calculated, and a narrow line may stand taller.", "Wavevectors q are in the reciprocal axes of the conventional cell.", "The remaining notes are on the crystal's structure and ground state.", "A measured crystal that otherwise matches it is reported with a distortion to a lower symmetry, which the calculated one lacks.", "In a wide-gap oxide of Ti, V, Nb, Ta, Mo or W, the gap in r²SCAN is typically 0 to 15% below the measured edge of absorption, by our tests."], "caution": "Some of these results are doubtful; see the notes after them.", "structure": {"cell": {"a": 11.195, "b": 7.56, "c": 7.785}, "sites": [["La", "4a", 0, 0, 0], ["La", "8g", 0.2258, 0.3004, 0.25], ["Nb", "4b", 0, 0.5, 0], ["O", "4c", 0, 0.4352, 0.25], ["O", "8g", 0.13, 0.0254, 0.25], ["O", "16h", 0.1244, 0.3148, 0.5339]], "relaxed_in": "r²SCAN", "starting_structure": "a calculated one from the Materials Project"}, "values": {"lines_allowed_by_symmetry": 27, "strongest_line_cm-1": null, "strongest_line_percent_of_area": null, "strongest_line_efficiency_1e-9_per_cm_per_sr": null, "total_efficiency_1e-9_per_cm_per_sr": null, "lines": [{"frequency_cm-1": 84, "symmetry": "Ag", "area_percent_of_strongest": null, "kinetic_energy_and_motion": "La 96%"}, {"frequency_cm-1": 115, "symmetry": "B2g", "area_percent_of_strongest": null, "kinetic_energy_and_motion": "O 66%, La 34%"}, {"frequency_cm-1": 120, "symmetry": "B1g", "area_percent_of_strongest": null, "kinetic_energy_and_motion": "La 61%, O 39%"}, {"frequency_cm-1": 123, "symmetry": "B1g", "area_percent_of_strongest": null, "kinetic_energy_and_motion": "O 55%, La 45%"}, {"frequency_cm-1": 129, "symmetry": "Ag", "area_percent_of_strongest": null, "kinetic_energy_and_motion": "La 97%"}, {"frequency_cm-1": 165, "symmetry": "B2g", "area_percent_of_strongest": null, "kinetic_energy_and_motion": "La 65%, O 35%"}, {"frequency_cm-1": 170, "symmetry": "B3g", "area_percent_of_strongest": null, "kinetic_energy_and_motion": "La 94%"}, {"frequency_cm-1": 185, "symmetry": "B1g", "area_percent_of_strongest": null, "kinetic_energy_and_motion": "La 79%, O 21%"}, {"frequency_cm-1": 228, "symmetry": "Ag", "area_percent_of_strongest": null, "kinetic_energy_and_motion": "O 98%"}, {"frequency_cm-1": 229, "symmetry": "B1g", "area_percent_of_strongest": null, "kinetic_energy_and_motion": "O 100%"}, {"frequency_cm-1": 294, "symmetry": "B2g", "area_percent_of_strongest": null, "kinetic_energy_and_motion": "O 100%"}, {"frequency_cm-1": 302, "symmetry": "B1g", "area_percent_of_strongest": null, "kinetic_energy_and_motion": "O 86%"}, {"frequency_cm-1": 317, "symmetry": "B3g", "area_percent_of_strongest": null, "kinetic_energy_and_motion": "O 96%"}, {"frequency_cm-1": 345, "symmetry": "B2g", "area_percent_of_strongest": null, "kinetic_energy_and_motion": "O 100%"}, {"frequency_cm-1": 353, "symmetry": "Ag", "area_percent_of_strongest": null, "kinetic_energy_and_motion": "O 97%"}, {"frequency_cm-1": 365, "symmetry": "B3g", "area_percent_of_strongest": null, "kinetic_energy_and_motion": "O 100%"}, {"frequency_cm-1": 367, "symmetry": "Ag", "area_percent_of_strongest": null, "kinetic_energy_and_motion": "O 99%"}, {"frequency_cm-1": 399, "symmetry": "B1g", "area_percent_of_strongest": null, "kinetic_energy_and_motion": "O 100%"}, {"frequency_cm-1": 428, "symmetry": "Ag", "area_percent_of_strongest": null, "kinetic_energy_and_motion": "O 100%"}, {"frequency_cm-1": 439, "symmetry": "B1g", "area_percent_of_strongest": null, "kinetic_energy_and_motion": "O 100%"}, {"frequency_cm-1": 441, "symmetry": "B3g", "area_percent_of_strongest": null, "kinetic_energy_and_motion": "O 99%"}, {"frequency_cm-1": 505, "symmetry": "Ag", "area_percent_of_strongest": null, "kinetic_energy_and_motion": "O 100%"}, {"frequency_cm-1": 517, "symmetry": "B2g", "area_percent_of_strongest": null, "kinetic_energy_and_motion": "O 99%; stretches Nb–O"}, {"frequency_cm-1": 561, "symmetry": "B3g", "area_percent_of_strongest": null, "kinetic_energy_and_motion": "O 99%; stretches Nb–O"}, {"frequency_cm-1": 602, "symmetry": "B1g", "area_percent_of_strongest": null, "kinetic_energy_and_motion": "O 100%; stretches Nb–O"}, {"frequency_cm-1": 694, "symmetry": "Ag", "area_percent_of_strongest": null, "kinetic_energy_and_motion": "O 100%; stretches Nb–O"}, {"frequency_cm-1": 810, "symmetry": "B3g", "area_percent_of_strongest": null, "kinetic_energy_and_motion": "O 100%; stretches Nb–O"}], "optical_modes_by_where_symmetry_allows_them": {"Raman": "8Ag + 8B1g + 5B2g + 6B3g", "infrared": "9B1u + 11B2u + 9B3u", "neither Raman nor infrared": "7Au"}, "mean_electronic_permittivity": 4.68}, "ground_state": {"method": "r²SCAN", "program": "dft", "energy_above_hull_meV_per_atom": 0, "magnetic_order": "none"}, "notes_on_the_results": {"notes": ["By the unsettled areas, the line of largest area, at 345 cm⁻¹ and of symmetry B2g, has an efficiency of 232 × 10⁻⁹ per cm and steradian, and 24% of the area of all the lines. Together, they have 980 in the same unit.", "The line at 694 cm⁻¹ is 94% as strong as the strongest, so a small error could make them change places.", "No strongest line or area counts as a value, since the structure is unstable as calculated.", "An imaginary frequency means that in r²SCAN the crystal would distort along that vibration. Moving the atoms along the vibration at 51i cm⁻¹ would lower the space group to Cmc2_1.", "An imaginary mode, B1u at 51i cm⁻¹, isn't Raman-active, and so isn't among the lines.", "Its harmonic spectrum, by frozen waves, has a mode of 60i cm⁻¹ at the zone-boundary point q = (1, 0, 0), so the crystal may distort at 0 K, and all of this is for the undistorted structure."]}, "run_times": {"this_property": ["r²SCAN DFPT Γ-point phonons, permittivity and Born charges with their ground state (22 atoms, 36 k-points, 36-point k-mesh for the density and further k-points of its own for the field's response): 80 s on 16 vCPUs (AMD EPYC).", "r²SCAN DFPT Raman tensors and χ⁽²⁾ with their ground state (22 atoms, 18 k-points, 4×4×4 k-mesh for the density and further k-points of its own for the field's response): 1.7 min on 16 vCPUs (AMD EPYC).", "Together these used 49 vCPU-minutes."]}}